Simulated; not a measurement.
{"formula": "KAuBr2", "space_group": "R-3m", "property": "spin–orbit splittings at the band edges", "method": {"name": "r²SCAN with spin–orbit coupling", "program": "dft", "known_error": "In our tests on 11 semiconductors with no atom heavier than tellurium, r²SCAN's split-off energies were typically 5% under the measured ones (in Carrier and Wei, arXiv:cond-mat/0403409), while its gaps are usually too narrow, and its spin splittings have had only one test against measurement (Sakano et al., arXiv:1205.3005)."}, "notes": ["The bands, and so the gap, were made self-consistent with spin–orbit coupling, with no atom moved.", "The crystal has an inversion, which with time reversal keeps every level twofold, so no band's spins are split.", "Coordinates of k are in the reciprocal axes of the conventional cell.", "The remaining notes are on the crystal's structure and ground state.", "In our tests on compounds of Rh, Ir, Pd, Pt or Au with oxygen or a halogen, the gap in r²SCAN+rVV10 was typically 30 to 50% narrower than HSE06's, which may itself be too wide.", "With spin–orbit coupling a gap in r²SCAN+rVV10 is usually too narrow, so it needn't be nearer the real one than the gap without."], "structure": {"cell": {"a": 5.004, "c": 23.204}, "sites": [["K", "3a", 0, 0, 0], ["Au", "3b", 0, 0, 0.5], ["Br", "6c", 0, 0, 0.3968]], "relaxed_in": "r²SCAN+rVV10", "starting_structure": "a calculated one from the Alexandria database"}, "values": {"r²SCAN_gap_without_the_coupling_eV": 3.55, "r²SCAN_gap_with_the_coupling_eV": 3.23, "valence_top_at": "zone-boundary point k = (0, 0, 1.5)", "conduction_bottom_at": "Γ", "valence_spin_splitting_meV": 0, "valence_spin_splitting_coefficient_α_eV_Å": 0, "conduction_spin_splitting_meV": 0, "conduction_spin_splitting_coefficient_α_eV_Å": 0}, "ground_state": {"method": "r²SCAN+rVV10", "program": "dft", "energy_above_hull_meV_per_atom": 153, "magnetic_order": "none"}, "notes_on_the_results": {"notes": ["Without the coupling, neither edge is a threefold level that lies clear of the other bands, so no split-off energy is given."]}, "run_times": {"this_property": ["r²SCAN single point, 2 runs (4 atoms): 5 s (64 k-points) and 5 s (256 k-points) on 4 vCPUs (Intel Xeon).", "r²SCAN single point with band energies, 2 runs (4 atoms, 64 k-points): 4 s (bands at 17 k-points) and 7 s (bands at 50 k-points) on 4 vCPUs (Intel Xeon).", "r²SCAN+SOC single point with band energies (4 atoms, 64 k-points, with a search for the band edges over many further k-points): 5 s on 16 vCPUs (Intel Xeon).", "Together these used 2.7 vCPU-minutes."]}}